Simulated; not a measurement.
{"material": "amorphous Be₀.₇B₀.₃O₀.₈₄N₀.₂₁ on GaN", "family": "amorphous insulators on GaN and silicon carbide", "design": {"channel": "GaN", "host": "Be", "guest": "B", "share": 0.3, "nitrogen": 0.2}, "what": "one cell of amorphous Be₀.₇B₀.₃O₀.₈₄N₀.₂₁", "formula": "Be52B22N16O61", "method": "Quenched from the melt with the learned potential PET-MAD, which also gave the vibrations, and relaxed with its cell in r²SCAN (our DFT code). The gap with vibrations is from one snapshot, so its difference from the gap at rest is noisy. A gap is at Γ. It passes over one filled level for every 20 anions, and up to as many empty ones that are spread over fewer than ten atoms. The optical permittivity is from r²SCAN in VASP.", "check_against_measurements": {"summary": "Barriers for holes were compared with 18 photoemission values from three groups, mostly of simple oxides on GaN. A change of insulator within one group's values was 0.63 eV off, against 1.03 eV for predicting no change, but among the metal oxides alone it was hardly better than predicting no change. Barriers for electrons failed the same check (1.6 eV off, no better than no change), and oxynitrides, the interface's own dipole and the other properties are unchecked.", "properties": {"barrier for holes": {"bar": "missed, with an error in a change of 0.63 eV, where 0.5 was allowed and predicting no change gives 1.03", "least_change_taken_as_resolved": "0.65 eV"}}, "failed": {"barrier for electrons": "an error in a change of 1.63 eV, against a bar of 0.50 and 1.60 for predicting no change"}}, "known_limit": "Against 12 measured cases on GaN and SiC, ten of this method's conduction edges were within about 0.8 eV, as often high as low. MgO's was about 3 eV too low, and that of an oxide of Al and Ti 1.5 eV too high. So a change in the barrier for electrons between insulators was no better than predicting none.", "caveats": ["By our own rule, a cell is partly crystallised if its cations' strongest Bragg peak is over half a perfect crystal's. Glassy ones have 0.15 to 0.4 of it, and some lie between.", "The hybrid's gaps of these glasses can miss those of real films by about 2 eV either way. Silica's is 9.9 eV against a measured 8.9 (Afanas'ev and Stesmans, 2000), and MgO's barriers on GaN are 2.3 eV for holes and 0.1 for electrons, against a measured 1.2 and 2.8 (Supardan and colleagues, 2019)."], "quench_ps": 15.6, "partly_crystallised": false, "density_g_cm3": 2.224, "optical_permittivity_zz": 2.741, "gap_ev": {"r2scan": 5.224, "hse06": 6.237, "dielectric_dependent_pbe0": 8.008, "dielectric_dependent_pbe0_with_vibrations": 7.437}, "cations": {"B": {"anions_around": 3.091, "median_bond_angstrom": 1.41}, "Be": {"anions_around": 3.442, "median_bond_angstrom": 1.61}}, "largest_force_left_ev_angstrom": 0.019, "structure_from_learned_potential": {"lattice_angstrom": [[11.231, 0.0, 0.0], [0.0, 11.231, 0.0], [0.0, 0.0, 11.231]], "sites_fractional": [["Be", 0.4674, 0.2985, 0.8985], ["Be", 0.58, 0.9776, 0.2115], ["N", 0.1288, 0.9619, 0.6193], ["Be", 0.4761, 0.3524, 0.0858], ["Be", 0.7973, 0.6303, 0.7186], ["Be", 0.0576, 0.5351, 0.0506], ["Be", 0.2947, 0.2007, 0.9217], ["Be", 0.5075, 0.904, 0.9254], ["Be", 0.3949, 0.2335, 0.5126], ["O", 0.0658, 0.4614, 0.7767], ["O", 0.7572, 0.2413, 0.9295], ["O", 0.3581, 0.1027, 0.4829], ["O", 0.7762, 0.8743, 0.5414], ["B", 0.0932, 0.0633, 0.5462], ["Be", 0.4884, 0.912, 0.7003], ["B", 0.2431, 0.7517, 0.7827], ["O", 0.1836, 0.2562, 0.833], ["Be", 0.063, 0.2045, 0.8999], ["O", 0.2847, 0.0696, 0.971], ["Be", 0.448, 0.5839, 0.0677], ["Be", 0.8348, 0.2121, 0.5015], ["Be", 0.8821, 0.803, 0.7789], ["O", 0.2791, 0.6716, 0.8706], ["O", 0.2083, 0.3184, 0.1572], ["O", 0.8109, 0.9976, 0.3465], ["N", 0.2195, 0.8792, 0.81], ["B", 0.7669, 0.5035, 0.0998], ["O", 0.8753, 0.4892, 0.7587], ["N", 0.2992, 0.7789, 0.1906], ["Be", 0.0873, 0.2597, 0.4548], ["B", 0.934, 0.5085, 0.2467], ["O", 0.5395, 0.5207, 0.4967], ["O", 0.9412, 0.2497, 0.4349], ["B", 0.3746, 0.6885, 0.2309], ["O", 0.186, 0.4674, 0.9749], ["Be", 0.6858, 0.3223, 0.2327], ["O", 0.722, 0.4389, 0.5346], ["Be", 0.2788, 0.3922, 0.0655], ["O", 0.2345, 0.8475, 0.4309], ["Be", 0.1601, 0.0845, 0.3387], ["O", 0.4499, 0.9399, 0.188], ["Be", 0.3438, 0.0372, 0.2155], ["O", 0.7864, 0.916, 0.7715], ["B", 0.8701, 0.2299, 0.8865], ["Be", 0.9841, 0.7822, 0.3247], ["Be", 0.2716, 0.2693, 0.2716], ["B", 0.6405, 0.5263, 0.5724], ["Be", 0.326, 0.9477, 0.9097], ["Be", 0.5933, 0.5058, 0.9465], ["B", 0.3991, 0.0895, 0.7857], ["Be", 0.1005, 0.8867, 0.4838], ["Be", 0.826, 0.9257, 0.2246], ["O", 0.18, 0.2153, 0.3603], ["O", 0.5279, 0.2695, 0.4959], ["B", 0.6959, 0.3251, 0.9926], ["O", 0.3673, 0.2998, 0.9955], ["Be", 0.8978, 0.2554, 0.3018], ["O", 0.9208, 0.1303, 0.8426], ["O", 0.5836, 0.0933, 0.2879], ["Be", 0.4191, 0.5892, 0.4625], ["Be", 0.6926, 0.8225, 0.8368], ["B", 0.251, 0.9618, 0.6785], ["Be", 0.3901, 0.579, 0.8265], ["O", 0.2282, 0.7127, 0.6711], ["O", 0.3669, 0.5953, 0.3162], ["O", 0.0904, 0.8087, 0.2465], ["O", 0.9916, 0.7946, 0.4581], ["N", 0.6793, 0.6964, 0.2826], ["B", 0.7944, 0.6846, 0.2363], ["O", 0.9912, 0.8858, 0.8337], ["Be", 0.0879, 0.903, 0.7376], ["N", 0.9181, 0.4885, 0.3707], ["Be", 0.0812, 0.9354, 0.1783], ["Be", 0.2172, 0.2112, 0.6766], ["O", 0.8256, 0.9733, 0.9908], ["O", 0.4491, 0.6414, 0.7114], ["O", 0.395, 0.7241, 0.5028], ["O", 0.3304, 0.392, 0.3419], ["B", 0.7231, 0.9316, 0.0295], ["Be", 0.2196, 0.8614, 0.2887], ["O", 0.7124, 0.5624, 0.0054], ["Be", 0.2055, 0.6057, 0.9621], ["O", 0.5536, 0.2779, 0.1856], ["B", 0.4032, 0.8369, 0.1226], ["Be", 0.7115, 0.8759, 0.6601], ["O", 0.7959, 0.7112, 0.8543], ["N", 0.3573, 0.9123, 0.6042], ["N", 0.0569, 0.0263, 0.4289], ["Be", 0.1571, 0.7683, 0.1234], ["O", 0.5267, 0.0402, 0.5943], ["B", 0.3655, 0.4783, 0.2627], ["O", 0.114, 0.4078, 0.4498], ["O", 0.1201, 0.66, 0.0501], ["O", 0.2995, 0.3069, 0.59], ["Be", 0.8718, 0.9917, 0.861], ["O", 0.387, 0.1664, 0.2425], ["N", 0.3949, 0.471, 0.1399], ["N", 0.6612, 0.6037, 0.6684], ["O", 0.0303, 0.4735, 0.1779], ["O", 0.6387, 0.8757, 0.958], ["O", 0.1255, 0.8972, 0.046], ["O", 0.8928, 0.7215, 0.6656], ["O", 0.67, 0.4177, 0.3291], ["Be", 0.1812, 0.045, 0.0582], ["O", 0.4263, 0.2034, 0.8122], ["Be", 0.9482, 0.0276, 0.3397], ["O", 0.9536, 0.3229, 0.896], ["Be", 0.3387, 0.6496, 0.6199], ["N", 0.8362, 0.5704, 0.1826], ["Be", 0.8277, 0.6135, 0.9403], ["B", 0.9566, 0.4495, 0.8599], ["Be", 0.7174, 0.1213, 0.3479], ["O", 0.9836, 0.2468, 0.1989], ["N", 0.5945, 0.8099, 0.7199], ["O", 0.7711, 0.2217, 0.2728], ["O", 0.4816, 0.5796, 0.9369], ["B", 0.0079, 0.4683, 0.4618], ["O", 0.869, 0.7825, 0.2439], ["O", 0.0723, 0.1311, 0.0193], ["Be", 0.8867, 0.7892, 0.5473], ["O", 0.9805, 0.5076, 0.5746], ["O", 0.6994, 0.9361, 0.1524], ["N", 0.7298, 0.1282, 0.503], ["Be", 0.3302, 0.4279, 0.6512], ["O", 0.3997, 0.8569, 0.0002], ["B", 0.5857, 0.6988, 0.2189], ["O", 0.2893, 0.0836, 0.7163], ["B", 0.5664, 0.6861, 0.6979], ["O", 0.109, 0.1798, 0.5839], ["O", 0.3176, 0.5218, 0.5465], ["O", 0.9601, 0.0073, 0.1994], ["B", 0.4133, 0.0233, 0.551], ["B", 0.9807, 0.4889, 0.6904], ["N", 0.4823, 0.7041, 0.1558], ["N", 0.5807, 0.3638, 0.9631], ["N", 0.2059, 0.0081, 0.2242], ["B", 0.3256, 0.8237, 0.5101], ["Be", 0.7748, 0.4617, 0.407], ["N", 0.4491, 0.9819, 0.8232], ["Be", 0.5961, 0.39, 0.4499], ["Be", 0.7725, 0.9923, 0.4803], ["Be", 0.0804, 0.3402, 0.1837], ["O", 0.3225, 0.4549, 0.783], ["B", 0.5073, 0.1817, 0.2427], ["Be", 0.9926, 0.1305, 0.1296], ["O", 0.7536, 0.3793, 0.0967], ["Be", 0.5962, 0.1537, 0.5393], ["Be", 0.2545, 0.4179, 0.4693], ["Be", 0.1041, 0.8819, 0.9163], ["Be", 0.1999, 0.4078, 0.8407], ["O", 0.9448, 0.5318, 0.955]]}, "structure_after_r2scan": {"lattice_angstrom": [[11.215, 0.02, -0.249], [0.02, 11.237, 0.2], [-0.249, 0.2, 11.306]], "sites_fractional": [["Be", 0.4649, 0.2993, 0.9071], ["Be", 0.5754, 0.9759, 0.2096], ["N", 0.1281, 0.9644, 0.6155], ["Be", 0.478, 0.3551, 0.0924], ["Be", 0.7981, 0.6266, 0.7184], ["Be", 0.06, 0.532, 0.0525], ["Be", 0.2893, 0.2021, 0.9433], ["Be", 0.5044, 0.8936, 0.929], ["Be", 0.4168, 0.2535, 0.5115], ["O", 0.0679, 0.4624, 0.7851], ["O", 0.7539, 0.2532, 0.9362], ["O", 0.3566, 0.1258, 0.5104], ["O", 0.7668, 0.8673, 0.5413], ["B", 0.0933, 0.0643, 0.5363], ["Be", 0.4782, 0.9028, 0.7129], ["B", 0.2442, 0.7574, 0.7796], ["O", 0.1839, 0.2693, 0.8758], ["Be", 0.0685, 0.2255, 0.9225], ["O", 0.2824, 0.0661, 0.9815], ["Be", 0.4458, 0.5876, 0.0733], ["Be", 0.8477, 0.2072, 0.4901], ["Be", 0.8829, 0.7991, 0.7771], ["O", 0.2725, 0.6719, 0.8682], ["O", 0.2109, 0.3173, 0.156], ["O", 0.8075, 0.9868, 0.3441], ["N", 0.2242, 0.8841, 0.8065], ["B", 0.7687, 0.5031, 0.1007], ["O", 0.8785, 0.4887, 0.7517], ["N", 0.2937, 0.7798, 0.1931], ["Be", 0.091, 0.265, 0.4439], ["B", 0.943, 0.5122, 0.2472], ["O", 0.5427, 0.5237, 0.4914], ["O", 0.9446, 0.2603, 0.4232], ["B", 0.3705, 0.6887, 0.2352], ["O", 0.1904, 0.4752, 0.982], ["Be", 0.6898, 0.3186, 0.2358], ["O", 0.7329, 0.4577, 0.5336], ["Be", 0.2823, 0.3938, 0.0698], ["O", 0.2331, 0.8538, 0.4332], ["Be", 0.151, 0.0877, 0.3273], ["O", 0.4441, 0.9407, 0.1871], ["Be", 0.3377, 0.0373, 0.2095], ["O", 0.7794, 0.9108, 0.7684], ["B", 0.855, 0.232, 0.8776], ["Be", 0.9825, 0.7746, 0.3273], ["Be", 0.2759, 0.268, 0.2723], ["B", 0.6437, 0.5338, 0.5705], ["Be", 0.3241, 0.9504, 0.9141], ["Be", 0.5884, 0.5104, 0.9514], ["B", 0.3992, 0.0937, 0.7925], ["Be", 0.0981, 0.8885, 0.4827], ["Be", 0.818, 0.9193, 0.2234], ["O", 0.1785, 0.2164, 0.3518], ["O", 0.5482, 0.2738, 0.4943], ["B", 0.6932, 0.3306, 0.9995], ["O", 0.3726, 0.2977, 0.008], ["Be", 0.9, 0.2495, 0.2909], ["O", 0.8725, 0.1349, 0.8177], ["O", 0.5848, 0.0861, 0.2891], ["Be", 0.4198, 0.595, 0.4658], ["Be", 0.6917, 0.8127, 0.8371], ["B", 0.2504, 0.9659, 0.6823], ["Be", 0.385, 0.5785, 0.8305], ["O", 0.2322, 0.7229, 0.6671], ["O", 0.3679, 0.5943, 0.3202], ["O", 0.0863, 0.8049, 0.2484], ["O", 0.9871, 0.7972, 0.4592], ["N", 0.6826, 0.6784, 0.2785], ["B", 0.7966, 0.6781, 0.2325], ["O", 0.9996, 0.8621, 0.8235], ["Be", 0.088, 0.898, 0.7312], ["N", 0.9295, 0.5065, 0.3721], ["Be", 0.0723, 0.9311, 0.1754], ["Be", 0.2582, 0.1858, 0.6065], ["O", 0.8052, 0.9844, 0.984], ["O", 0.4469, 0.6351, 0.7156], ["O", 0.3977, 0.7312, 0.5065], ["O", 0.3372, 0.3889, 0.3466], ["B", 0.7127, 0.928, 0.0267], ["Be", 0.2161, 0.8618, 0.2896], ["O", 0.7125, 0.5623, 0.0038], ["Be", 0.2005, 0.6119, 0.9631], ["O", 0.5534, 0.2778, 0.1955], ["B", 0.399, 0.835, 0.1258], ["Be", 0.6995, 0.8737, 0.6564], ["O", 0.7981, 0.7065, 0.8531], ["N", 0.3594, 0.9206, 0.6073], ["N", 0.0537, 0.0281, 0.4209], ["Be", 0.151, 0.7668, 0.1252], ["O", 0.5393, 0.0395, 0.5804], ["B", 0.3709, 0.4775, 0.2678], ["O", 0.1224, 0.4105, 0.4475], ["O", 0.1143, 0.662, 0.0485], ["O", 0.3159, 0.3179, 0.5811], ["Be", 0.8265, 0.0102, 0.8514], ["O", 0.3865, 0.1624, 0.2489], ["N", 0.3989, 0.4728, 0.1473], ["N", 0.6582, 0.6039, 0.67], ["O", 0.0356, 0.4695, 0.1825], ["O", 0.6368, 0.8578, 0.9585], ["O", 0.1182, 0.8948, 0.0442], ["O", 0.8912, 0.7177, 0.6654], ["O", 0.6884, 0.41, 0.3336], ["Be", 0.172, 0.0384, 0.0568], ["O", 0.4302, 0.2046, 0.821], ["Be", 0.9432, 0.0164, 0.3333], ["O", 0.951, 0.3152, 0.8882], ["Be", 0.3377, 0.6527, 0.6198], ["N", 0.8435, 0.5714, 0.1772], ["Be", 0.83, 0.6093, 0.943], ["B", 0.9564, 0.446, 0.8578], ["Be", 0.7224, 0.1133, 0.3421], ["O", 0.9843, 0.2412, 0.1912], ["N", 0.5868, 0.8051, 0.7228], ["O", 0.7742, 0.2107, 0.2632], ["O", 0.4762, 0.5848, 0.9442], ["B", 0.0198, 0.4753, 0.4632], ["O", 0.8648, 0.7796, 0.2436], ["O", 0.0583, 0.1234, 0.0158], ["Be", 0.8824, 0.7858, 0.5467], ["O", 0.999, 0.5075, 0.5771], ["O", 0.6907, 0.9336, 0.1485], ["N", 0.7433, 0.1228, 0.4955], ["Be", 0.3299, 0.433, 0.6562], ["O", 0.3955, 0.8535, 0.002], ["B", 0.5845, 0.6946, 0.2204], ["O", 0.2891, 0.0886, 0.7177], ["B", 0.5626, 0.682, 0.7004], ["O", 0.1214, 0.1805, 0.5645], ["O", 0.3179, 0.5292, 0.548], ["O", 0.9501, 0.0006, 0.1942], ["B", 0.4205, 0.0306, 0.5587], ["B", 0.9868, 0.4905, 0.6915], ["N", 0.4762, 0.7085, 0.1616], ["N", 0.5764, 0.3692, 0.9714], ["N", 0.1984, 0.0076, 0.2207], ["B", 0.3272, 0.8306, 0.5143], ["Be", 0.7883, 0.4709, 0.408], ["N", 0.4505, 0.9828, 0.829], ["Be", 0.6126, 0.3962, 0.4494], ["Be", 0.7743, 0.9848, 0.4775], ["Be", 0.0839, 0.3343, 0.1869], ["O", 0.3203, 0.4546, 0.7871], ["B", 0.5074, 0.1783, 0.2473], ["Be", 0.9815, 0.1254, 0.1236], ["O", 0.7522, 0.3806, 0.1054], ["Be", 0.6125, 0.1516, 0.5322], ["Be", 0.263, 0.4209, 0.4702], ["Be", 0.1019, 0.8747, 0.9138], ["Be", 0.2017, 0.4087, 0.852], ["O", 0.9438, 0.5216, 0.9545]]}, "run_times": ["r²SCAN and HSE06 on the channel's crystal in our DFT code (4 atoms): 11 s on 16 vCPUs (Intel Xeon).", "melt, quench and vibrations of the glass with PET-MAD, 6 runs (151 atoms): 2,880 to 4,145 s each on 4 vCPUs (AMD EPYC).", "r²SCAN relaxation of the glass in our DFT code, 6 runs (151 atoms): 141 to 444 s each on 16 vCPUs (Intel Xeon).", "levels of the glass in our DFT code, once with HSE06 and twice with dielectric-dependent PBE0, 6 runs (151 atoms): 191 to 449 s each on 16 vCPUs (Intel Xeon).", "melt and quench of the insulator on the channel with PET-MAD, 10 runs (334 atoms): 776 to 3,225 s each on 16 vCPUs (AMD EPYC, Intel Xeon).", "r²SCAN relaxation of the stack in our DFT code, 10 runs (424 atoms): 281 to 1,135 s each on 16 vCPUs (Intel Xeon)."]}